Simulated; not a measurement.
{"formula": "MgGaAlS4", "space_group": "I-4", "property": "lattice thermal conductivity", "of": {"temperature_K": 300}, "method": {"name": "the phonons' Boltzmann equation with three-phonon, four-phonon and isotope scattering, and wave-like tunnelling between branches, on forces from r²SCAN", "program": "The DFT code, phono3py 4.13 and FourPhonon 1.3, with our own scripts for the force constants", "known_error": "In our test of r²SCAN near 300 K on 44 crystals that are bonded in three dimensions, it lay typically 13% above single crystals' measured values and 50% above polycrystals', and one in ten was off by a factor of 2."}, "notes": ["Ga and Al are ordered here on sites with like surroundings, over which a real sample may mix them at random. The conductivity is the ordered model's. Scattering by disorder is left out, so the disordered alloy's may be several times lower, above all where it mixes unlike masses.", "The conductivity is a mean over directions, for the perfect lattice as it is at 0 K, whether or not that survives to this temperature.", "The force constants were fitted to the forces in 206 randomly displaced supercells, with Born charges found by perturbation theory with r²SCAN.", "The strongest bonds set the cubic forces' share, which says little of a loosely held atom.", "The carriers' medians are weighted by the heat that each mode carries, and that of the free path needn't be the product of the other two. These medians follow whichever modes still carry the heat, so more scattering can raise them.", "Branches are counted from the lowest at each wavevector.", "The phonons' mesh has 1,694 wavevectors, and a listed mode's share of the heat is that of all its equivalent wavevectors together. The modes nearest Γ also stand for the longer waves that the mesh misses, so their shares, and those of the lowest frequencies, depend on the mesh.", "Tunnelling between branches is in the conductivity, and is left out of the shares of the heat and of the medians.", "The grains' walls are taken to scatter every phonon. The values by axis within one grain include tunnelling.", "Wavevectors q are in the reciprocal axes of the conventional cell.", "The remaining notes are on the crystal's structure and ground state.", "The gap in r²SCAN is typically 20 to 30% too narrow, by our tests."], "values": {"conductivity_W_per_m_K": 12, "conductivity_by_axis_W_per_m_K": {"a": 10, "b": 10, "c": 14}, "isotopically_pure_conductivity_W_per_m_K": 12, "conductivity_in_100_nm_grains_W_per_m_K": 5.8, "conductivity_by_axis_within_one_100_nm_grain_W_per_m_K": {"a": 5.1, "b": 5.1, "c": 7.3}, "frequency_below_which_heat_is_carried_in_100_nm_grains_cm-1": {"50%": 70, "90%": 144}, "percent_of_heat_by_the_lowest_three_branches_in_100_nm_grains": 81, "lattice_thermal_diffusivity_mm2_per_s": 7.3, "isochoric_heat_capacity_MJ_per_m3_K": 1.61, "heat_carriers": {"median_free_path_nm": 97, "median_speed_km_per_s": 3.0, "median_lifetime_ps": 29, "percent_of_heat_capacity_that_carries_half_the_heat": 1.3}, "frequency_below_which_heat_is_carried_cm-1": {"50%": 55, "90%": 108}, "percent_of_heat_by_frequency_cm-1": {"0 to 20": 9, "20 to 40": 21, "40 to 60": 25, "60 to 80": 23, "80 to 100": 10, "100 to 120": 3, "120 to 140": 3, "140 to 160": 2, "over 160": 3}, "percent_of_heat_by_branch": {"1": 34, "2": 29, "3": 27, "4": 2, "5": 2, "6": 1, "7 to 21": 6}, "modes_that_carry_the_most_heat": [{"branch": 3, "at": "q = (1/11, 0, 1/7)", "equivalent_wavevectors": 8, "frequency_cm-1": 40, "speed_km_per_s": 5.4, "lifetime_ps": 64, "percent_of_heat": 3.2}, {"branch": 3, "at": "q = (1/11, 0, 0)", "equivalent_wavevectors": 4, "frequency_cm-1": 27, "speed_km_per_s": 4.8, "lifetime_ps": 120, "percent_of_heat": 3.1}, {"branch": 1, "at": "q = (1/11, 0, 0)", "equivalent_wavevectors": 4, "frequency_cm-1": 17, "speed_km_per_s": 3.2, "lifetime_ps": 250, "percent_of_heat": 2.7}, {"branch": 2, "at": "q = (1/11, 0, 1/7)", "equivalent_wavevectors": 8, "frequency_cm-1": 27, "speed_km_per_s": 3.7, "lifetime_ps": 91, "percent_of_heat": 2.1}, {"branch": 2, "at": "q = (1/11, 0, 0)", "equivalent_wavevectors": 4, "frequency_cm-1": 20, "speed_km_per_s": 3.5, "lifetime_ps": 150, "percent_of_heat": 1.9}, {"branch": 1, "at": "q = (1/11, 0, 1/7)", "equivalent_wavevectors": 8, "frequency_cm-1": 16, "speed_km_per_s": 2.3, "lifetime_ps": 180, "percent_of_heat": 1.7}, {"branch": 3, "at": "q = (0, 0, 1/7)", "equivalent_wavevectors": 2, "frequency_cm-1": 23, "speed_km_per_s": 4.9, "lifetime_ps": 160, "percent_of_heat": 1.6}, {"branch": 3, "at": "q = (1/11, 1/11, 0)", "equivalent_wavevectors": 4, "frequency_cm-1": 40, "speed_km_per_s": 4.9, "lifetime_ps": 76, "percent_of_heat": 1.6}], "heat_capacity_weighted_anharmonic_linewidth_percent_of_frequency": 0.75, "cubic_forces_at_classical_thermal_displacements_percent_of_harmonic": 17, "four_phonon_percent_of_heat_carrying_phonons_scattering": 6, "tunnelling_percent_of_conductivity": 1}, "structure": {"cell": {"a": 5.52, "c": 10.179}, "sites": [["Mg", "2a", 0, 0, 0], ["Ga", "2b", 0, 0, 0.5], ["Al", "2c", 0, 0.5, 0.25], ["S", "8g", 0.2314, 0.242, 0.3676]], "relaxed_in": "r²SCAN", "starting_structure": "a calculated one, made by putting other elements into a structure from the Materials Project or the Crystallography Open Database and relaxing it with the learned potential PET-OMat"}, "ground_state": {"method": "r²SCAN", "program": "dft", "energy_above_hull_meV_per_atom": 8, "magnetic_order": "none"}, "notes_on_the_results": {"notes": ["The conductivity would be 7% higher without four-phonon scattering, and 1% lower in the relaxation-time approximation.", "Our own correction for the longest sound waves, which phono3py's mesh samples poorly, gives 10% of the conductivity.", "By the fitted force constants, the lowest optical mode at Γ is 125 cm⁻¹, with 69% of its kinetic energy on S, 16% on Ga and 11% on Mg; and the lowest mode of the waves that double the cell, at q = (1/2, 0, 1/2), is 61 cm⁻¹, with 47% of its kinetic energy on S, 32% on Ga and 12% on Al. A mode can be low because its atoms are heavy, so these shares needn't show which atom is held most loosely.", "A separate calculation of its harmonic spectrum, by frozen waves, found no imaginary mode at its own wavevectors."]}, "run_times": {"this_property": ["Drawing of randomly displaced supercells: 2 s on 4 vCPUs (Intel Xeon).", "r²SCAN single point, 52 runs: from 6 s (21 atoms, 32 k-points) to 14 s (35 atoms, 24 k-points) on 16 vCPUs (AMD EPYC), summing to 7.4 min.", "r²SCAN single point, 158 runs: from 7 s (21 atoms, 12 k-points) to 21 s (35 atoms, 9 k-points) on 4 vCPUs (AMD EPYC), summing to 35 min.", "r²SCAN DFPT permittivity and Born charges with their ground state (7 atoms, 4×4×4 k-mesh, further k-points of its own for the field's response): 23 s on 4 vCPUs (AMD EPYC).", "phono3py and FourPhonon, phonon Boltzmann transport with three-phonon scattering and randomly sampled four-phonon processes, after a fit of force constants to given forces (7 atoms, 1,694 three-phonon q-points): 5.1 min on 16 vCPUs (AMD EPYC).", "Together these used 5.7 vCPU-hours."]}}